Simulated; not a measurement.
{"formula": "KAcCoO4", "space_group": "P2_1/m", "property": "refractive index and optical absorption", "method": {"name": "r²SCAN+U by independent particles, moved to HSE06's gap, without excitons, local fields, phonons or spin–orbit coupling", "program": "dft", "known_error": "We have no test on magnets, and in our tests on 54 other crystals with direct gaps over 1.2 eV, it missed the refractive index measured below the gap by 3% on average."}, "notes": ["In a magnet one shift for all transitions is crude, and those within an ion's own shell, which colour many such crystals, are missing.", "The onsets share the error of HSE06's gap. In our tests on 44 magnetic insulators of 3d metals, HSE06 missed the measured gap, mostly an edge of absorption, by 0.7 eV on average, and was usually too wide.", "The remaining notes are on the crystal's structure and ground state.", "In our tests on oxides, the gap in r²SCAN with a U missed measured ones by 0.5 eV on average, and was about as often too wide as too narrow.", "r²SCAN+U can choose the wrong magnetic order, or give one to a crystal that really has none."], "structure": {"cell": {"a": 6.341, "b": 5.716, "c": 7.92, "beta": 88.31}, "sites": [["K", "2e", 0.0945, 0.25, 0.3637], ["Co", "2e", 0.7985, 0.25, 0.8438], ["Ac", "2e", 0.293, 0.25, 0.9201], ["O", "2e", 0.9073, 0.25, 0.0504], ["O", "2e", 1.0175, 0.25, 0.6968], ["O", "4f", 0.3784, 0.5064, 0.1661]], "relaxed_in": "r²SCAN+U (U = 2.3 eV on Co)", "starting_structure": "a calculated one from the Alexandria database"}, "values": {"refractive_index_at_long_wavelengths": 1.82, "electronic_permittivity": 3.31, "refractive_index_at_589_nm": 1.89, "refractive_index_at_589_nm_by_polarisation": {"at 4° from c": 1.85, "at 4° from b": 1.86, "perpendicular to the bc plane": 1.98}, "birefringence_at_long_wavelengths": 0.103, "birefringence_at_589_nm": 0.129, "abbe_number": 13, "onset_of_direct_absorption_at_1_per_μm_eV": 3.18, "onset_above_band_gap_eV": 0.01, "onset_of_direct_absorption_at_10_per_μm_eV": 3.57, "direct_absorption_at_589_nm_per_μm": 0, "efficiency_of_an_ideal_solar_cell_0.5_μm_thick_by_direct_absorption_percent": 2.8}, "ground_state": {"method": "r²SCAN+U", "program": "dft", "energy_above_hull_meV_per_atom": 103, "magnetic_order": "antiferromagnetic"}, "notes_on_the_results": {"notes": ["Every transition is moved up by 1.23 eV, which makes the least direct gap 3.17 eV, as in HSE06. That is also its band gap.", "The transition across r²SCAN+U's least direct gap is weak: its Kane energy 2|p|²/m is 0.02 eV, as a mean over polarisations. Several states lie at each end, and the Kane energy is summed over those at one end. The first transition at that point whose mean Kane energy is 1 eV or more lies 1.46 eV higher.", "Some polarisation reaches 1 per μm at 3.17 eV, and at 3.26 eV all of them do, a spread of 0.08 eV. The first polarisation lies at 16° from a and the last at 14° from c, 68° apart.", "Up to 10 eV, the mean ε₂, smoothed by 0.1 eV, has peaks of 2.6 at 4.1 eV, 2.7 at 4.7 eV and 2.9 at 6.9 eV.", "Sunlight (AM1.5G) offers 1.1 mA/cm² above the band gap of 3.17 eV, of which a film 500 nm thick on a mirror, with no reflection at its front, absorbs 1.1. With only the radiative loss of a perfect absorber with that gap, a film's efficiency would be 2.8%."]}, "run_times": {"this_property": ["HSE06 single point with band energies (28 atoms, 8 k-points, bands at 3 k-points, spin-polarised): 99 s on 32 vCPUs (Intel Xeon).", "r²SCAN+U single point with independent-particle optics, 2 runs (28 atoms, 72 k-points, spin-polarised): 2.5 min (1 k-point for the optics, 113 empty bands) and 2.0 h (178 empty bands, k·p interpolation between the k-points) on 16 vCPUs (Intel Xeon).", "Together these used 33 vCPU-hours."]}}